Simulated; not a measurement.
{"formula": "CaCo4Sn12", "space_group": "Im-3", "property": "orbital make-up of the electronic states", "method": {"name": "r²SCAN, with Löwdin's projections of the states", "program": "our DFT code", "known_error": "In our tests on 61 crystals, our DFT code and VASP agreed within 0.05 eV on a centre and 1 point on a share nine times in ten, but another choice of orbitals often changes a share by 10 to 60% of itself, and typically moves a centre by 0.1 eV, or by 0.3 for an early metal's d and 0.7 for a metal's p."}, "notes": ["Our DFT code projects the states on free atoms' orbitals, made orthogonal by Löwdin's method, and our own script averages over energy, so counts and shares are approximate.", "A shell's centre is the mean energy of the middle 80% of its filled states, over all its element's atoms, and its marks are the means around their 10% and 90% points. Its count includes its share of the bonds, so a formally empty shell has one too.", "Energies are from the Fermi level, and states are counted down to −12 eV, or −17 for Sn 5s and Sn 5p. A shell may have gaps between its marks, so its centre is a mean and needn't be a level. Weight in a distant band can pull a mark far out, and the centre too.", "Densities of states are of both spins, and are converged to about 5%, except beside narrow peaks and in dips. Those at the Fermi level are averaged over about 0.1 eV, so beside a steep edge they take in its tail.", "The rest of the states lies in shells that aren't named, such as most elements' outer s, or in no orbital, as between the atoms. Most metals' empty p shells aren't projected on, so their neighbours' counts and shares take in part of that weight.", "The empty d shell of Ca is projected on for the shares, and not for the counts.", "The d shell of Ca is wide enough to take in part of the neighbours' states, so its weight at the Fermi level can be too high.", "These states are calculated without spin–orbit coupling, which would split Sn 5p.", "The remaining notes are on the crystal's structure and ground state.", "r²SCAN puts the magnetic metals Cr, Fe and Co too low in energy beside many of their compounds, so one that has been made can seem unstable, most of all where that element is among its competing phases. r²SCAN puts grey tin, the reference for Sn, about 0.1 eV per atom too far below white tin, the metal (against the real difference in Mehl et al., arXiv:2010.07168). So a metal's formation energy can be about 0.1 eV too high for each Sn atom, as our fit to measured intermetallics also finds, with a wide scatter. That changes its energy above the hull only where elemental Sn is a competing phase.", "r²SCAN can give a metal moments that are too large, or that the real one lacks, and can choose the wrong order."], "caution": "The crystal's structure or ground state is in some doubt; see the notes after the results.", "values": {"filled_shells": {"Co 3d": {"electrons_per_atom": 8.0, "centre_eV": -1.61, "lower_mark_eV": -3.0, "upper_mark_eV": -0.5}, "Sn 5s": {"electrons_per_atom": 1.6, "centre_eV": -6.94, "lower_mark_eV": -9.6, "upper_mark_eV": -2.8}, "Sn 5p": {"electrons_per_atom": 2.6, "centre_eV": -2.82, "lower_mark_eV": -7.5, "upper_mark_eV": -0.5}}, "states_at_the_fermi_level_per_eV_per_atom": 0.54, "mean_states_per_eV_per_atom_in_ranges_from_the_fermi_level": {"−1.5 to 0 eV": 0.99, "−0.3 to 0 eV": 0.73, "0 to 0.3 eV": 0.51, "0 to 1.5 eV": 0.42}, "shares_at_the_fermi_level_percent": {"Sn 5p": 46, "Co 3d": 41, "Sn 5s": 7, "Ca 3d": 2, "the rest": 3}, "states_at_the_fermi_level_per_eV_per_atom_of_its_element": {"Ca 3d": 0.22, "Co 3d": 0.94, "Sn 5s": 0.049, "Sn 5p": 0.35}}, "structure": {"cell": {"a": 9.189}, "sites": [["Ca", "2a", 0, 0, 0], ["Co", "8c", 0.25, 0.25, 0.25], ["Sn", "24g", 0, 0.1699, 0.3316]], "relaxed_in": "r²SCAN", "starting_structure": "a calculated one from the Alexandria database"}, "ground_state": {"method": "r²SCAN", "program": "our DFT code", "energy_above_hull_meV_per_atom": 141, "magnetic_order": "antiferromagnetic", "kind_of_order_is_decided_in_this_method": false}, "notes_on_the_results": {"notes": ["Within 1.5 eV of the Fermi level the density of states, per eV and atom and averaged over about 0.1 eV, is highest (1.30) at the lower end of that range. Within 1.5 eV of the Fermi level it is lowest (0.086) at +1.25 eV.", "The remaining notes are on the crystal's structure and ground state.", "The magnetic order is undecided, since the lowest states are too close to rank with confidence."]}, "run_times": {"this_property": ["Our DFT code, r²SCAN single point with density of states, 2 runs (34 atoms, 4×4×4 k-mesh, 7×7×7 k-mesh for the density of states, spin-polarised): 5.7 min each on 16 vCPUs (Intel Xeon).", "Of these, the runs added for the analysis of the shells (methods run: r²SCAN) used 91 vCPU-minutes.", "Of these, the runs added for the analysis of the Fermi level (methods run: r²SCAN) used 91 vCPU-minutes.", "A calculation may also rest on runs that weren't added for it."]}}